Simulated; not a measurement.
{"formula": "BaCl2", "space_group": "P-62m", "property": "band gap", "method": {"name": "HSE06, without phonons or spin–orbit coupling, but for the values that name the coupling", "program": "dft"}, "structure": {"cell": {"a": 8.052, "c": 4.613}, "sites": [["Ba", "1a", 0, 0, 0], ["Ba", "2d", "1/3", "2/3", 0.5], ["Cl", "3f", 0.4109, 0, 0], ["Cl", "3g", 0.7439, 0, 0.5]], "relaxed_in": "r²SCAN+rVV10", "starting_structure": "a calculated one from the Materials Project"}, "values": {"band_gap_eV": 5.84, "gap_type": "direct", "valence_top_at": "Γ", "conduction_bottom_at": "Γ", "least_direct_gap_eV": 5.84, "band_gap_with_spin_orbit_eV": 5.78}, "ground_state": {"method": "r²SCAN+rVV10", "program": "dft", "energy_above_hull_meV_per_atom": 0, "band_gap_eV": 5.0, "magnetic_order": "none"}, "notes_on_the_results": {"notes": ["The gap with spin–orbit coupling is HSE06's, less the 0.06 eV that the coupling takes from the gap in r²SCAN on this structure."], "on_the_method": {"known_error": "In our tests on ten ionic halides to which it gave 4 to 6 eV, HSE06 was 1.1 to 2.6 eV narrower than the measured band gap."}}, "run_times": {"this_property": ["HSE06 single point with band energies (9 atoms, 36 k-points, bands at 2 k-points): 17 s on 16 vCPUs (AMD EPYC).", "r²SCAN single point, 2 runs (9 atoms): 7 s (45 k-points) and 9 s (200 k-points) on 4 vCPUs (AMD EPYC).", "r²SCAN single point with band energies, 2 runs (9 atoms, 45 k-points): 6 s (bands at 3 k-points) and 15 s (bands at 49 k-points) on 4 vCPUs (AMD EPYC).", "r²SCAN+SOC single point with band energies (9 atoms, 45 k-points, with a search for the band edges over many further k-points): 16 s on 16 vCPUs (AMD EPYC).", "Together these used 11 vCPU-minutes.", "Of these, the runs added for a study of the band edges with spin–orbit coupling (methods run: r²SCAN, r²SCAN+SOC) used 6.7 vCPU-minutes.", "A calculation may also rest on runs that weren't added for it."]}}